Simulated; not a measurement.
{"formula": "Sr3CoRuO6", "space_group": "C2/c", "property": "relaxed structure and formation energy", "method": {"name": "r²SCAN+U (U = 2.3 eV on Co)", "program": "dft", "known_error": "On oxides and halides with a U in our tests, it missed measured formation enthalpies by 0.03 eV per atom and volumes by 1% on average. Its competing phases and elements may have used any of our builds. Put on one zero, their energies agreed within 0.13 meV per atom in nine of ten, but about one magnetic run in fifty ended in another state."}, "notes": ["The hull is built from a list of measured and predicted phases of these elements, in the same method. Most of those were relaxed by a learned potential and then loosely by DFT, which in a few left the potential's cell as it was.", "The energies of the metals with a U, and of O₂, F₂ and Cl₂, each have a shift that is fitted to measured formation enthalpies.", "A label such as Sr1 counts that element's sites, in the structure's order.", "The formation energy is relative to fcc Sr (ferromagnetic in r²SCAN, unlike the real metal; the moments lower that metal by about 8 meV per Sr atom), Co's fitted energy, hcp Ru and O₂'s fitted energy.", "The relaxed crystal is itself among the listed phases, one from the Materials Project.", "Its gap is called direct or indirect in the zone of the magnetic cell, which is twice as large as the crystal's primitive cell and folds its bands.", "The calculation leaves out spin–orbit coupling, which is strong on Ru, and can change or remove the moments, and with them the order and any gap.", "r²SCAN+U can choose the wrong magnetic order, or give one to a crystal that really has none."], "caution": "Some of these results are doubtful; see the notes after them.", "structure": {"cell": {"a": 9.112, "b": 9.638, "c": 6.797, "beta": 92.64}, "sites": [["Sr", "4e", 0, 0.1148, 0.25], ["Sr", "8f", 0.1832, 0.4323, 0.3898], ["Co", "4e", 0, 0.7638, 0.25], ["Ru", "4c", 0.25, 0.25, 0], ["O", "8f", 0.0696, 0.3484, 0.0548], ["O", "8f", 0.1223, 0.0869, 0.9082], ["O", "8f", 0.2144, 0.3141, 0.7143]], "relaxed_in": "r²SCAN+U (U = 2.3 eV on Co)", "before_relaxation": {"source": "a calculated one from the Materials Project", "space_group": "P-1", "cell": {"a": 6.68, "b": 6.699, "c": 6.875, "alpha": 91.71, "beta": 91.88, "gamma": 93.17}, "sites": [["Sr", "2i", 0.1144, 0.7503, 0.3913], ["Sr", "2i", 0.2505, 0.6157, 0.8914], ["Sr", "2i", 0.3853, 0.1148, 0.7487], ["Co", "2i", 0.2662, 0.234, 0.2448], ["Ru", "1a", 0, 0, 0], ["Ru", "1h", 0.5, 0.5, 0.5], ["O", "2i", 0.027, 0.9006, 0.7138], ["O", "2i", 0.0835, 0.2793, 0.9451], ["O", "2i", 0.2207, 0.4219, 0.5605], ["O", "2i", 0.2921, 0.9629, 0.091], ["O", "2i", 0.398, 0.5267, 0.214], ["O", "2i", 0.4676, 0.7918, 0.5924]]}}, "values": {"formation_energy_eV_per_atom": -2.357, "energy_above_hull_meV_per_atom": 0, "band_gap_eV": 0.7, "gap_is_direct": false, "least_direct_gap_eV": 0.77, "density_g_per_cm3": 5.78, "volume_Å3_per_atom": 13.55, "magnetic_order": "antiferromagnetic", "kind_of_order_is_decided_in_this_method": true, "net_moment_μB_per_formula_unit": 0.0, "dimensions_of_bonding": 3, "is_polar": false, "nearest_neighbours_Å": {"Ru–O": 1.95, "Co–O": 2.09, "Sr–O": 2.46}, "neighbours": {"Sr1 and Sr2": "8 O at 2.46 to 2.76 Å", "Co": "6 O (2 at 2.09, 2 at 2.12 and 2 at 2.40 Å) [distorted CoO₆ trigonal prism]", "Ru": "6 O (2 at 1.95, 2 at 2.04 and 2 at 2.05 Å) [RuO₆ octahedron, angles 83 to 97°]", "O1": "1 Ru at 1.95 Å, 1 Co at 2.40 Å and 4 Sr at 2.49 to 2.70 Å", "O2 and O3": "1 Ru at 2.04 to 2.05 Å, 1 Co at 2.09 to 2.12 Å (Ru–O–Co 84 to 85°) and 4 Sr at 2.46 to 2.76 Å"}, "shortest_distances_of_other_pairs_Å": {"Co–Ru": 2.78, "Sr–Ru": 3.18, "Sr–Co": 3.38, "Sr–Sr": 3.55}, "lowest_mixture_of_other_formulas": [{"formula": "Sr6CoRu2O12", "space_group": "C2/m", "share_of_atoms": 0.764, "formation_energy_eV_per_atom": -2.464, "structure_is_by_analogy": true}, {"formula": "SrCoO2", "space_group": "Cmcm", "share_of_atoms": 0.218, "formation_energy_eV_per_atom": -2.158, "structure_is_from": "our own calculations"}, {"formula": "Ru", "share_of_atoms": 0.018}], "energy_above_that_mixture_meV_per_atom": -4}, "notes_on_the_results": {"notes": ["DFT reaches this structure both by itself and after a learned potential has taken the relaxation's first steps. No distortion of lower symmetry was looked for, except any that an order of spins or orbitals brings, so the crystal may be unstable against one.", "The crystal's relaxation began in space group P-1 with 22 atoms in the primitive cell, and ended within 0.03 Å of the higher symmetry of space group C2/c.", "Through its 8 O, each Sr shares faces with 4 Sr and 2 Ru, edges with 4 Sr and 3 Co, and corners with 4 Sr, 2 Co and 2 Ru. Through its 6 O, Co shares faces with 2 Ru, edges with 9 Sr, and corners with 6 Sr. Through its 6 O, Ru shares faces with 6 Sr and 2 Co, and corners with 6 Sr.", "No other structure of this formula was found to lie lower.", "Occupations of the d shells' natural orbitals, out of 1 for each spin, with U = 2.3 eV on Co: Co, majority 1.00 × 4, 0.99 and minority 0.99, 0.95, 0.14, 0.13, 0.06.", "The electrons with a U may settle in several states, and this is the lowest that a search found in this cell.", "The crystal has moments on Ru, which has no U, and in our tests on such compounds the gap in r²SCAN+U was typically a third of HSE06's."]}, "run_times": {"relaxation_and_ground_state": ["The learned potential PET-OMat, first guess at the structure, which DFT may not use (22 atoms): 14 s on 4 vCPUs (AMD EPYC).", "r²SCAN+U single point, 23 runs: from 13 s (22 atoms, 36 k-points, spin-polarised) to 2.4 min (44 atoms, 64 k-points, spin-polarised) on 16 vCPUs, summing to 12 min.", "r²SCAN+U search for the lowest filling of the orbitals, 2 runs (22 atoms, 12 k-points, spin-polarised, light settings): 2.3 min each on 4 vCPUs (AMD EPYC).", "r²SCAN+U search for the lowest filling of the orbitals (44 atoms, 6 k-points, spin-polarised, light settings): 21 s on 16 vCPUs (AMD EPYC).", "r²SCAN+U relaxation, 5 runs (spin-polarised): from 26 s (22 atoms, 36 k-points, 6 steps) to 7.9 min (44 atoms, 36 k-points, 8 steps) on 16 vCPUs, summing to 12 min.", "r²SCAN+U single point with band energies, 2 runs (44 atoms, 64 k-points, spin-polarised): 90 s (bands at 22 k-points) and 2.3 min (bands at 129 k-points) on 16 vCPUs (AMD EPYC).", "Together these used 7.9 vCPU-hours."]}}